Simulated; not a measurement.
{"formula": "EuMgH4", "space_group": "Cmc2_1", "property": "effective masses", "method": {"name": "r²SCAN without spin–orbit coupling or phonons, as the bare bands' conductivity masses, averaged over each edge's carriers at 300 K", "program": "The DFT code and BoltzTraP2 26.3.1", "known_error": "We have no test on magnets or on bands as narrow as its holes', whose masses depend strongly on the functional, and whose real carriers often hop as small polarons."}, "notes": ["A carrier's mass is the harmonic mean over directions.", "The distance to the next band is the least at one k-point, among the states within 0.1 eV of the edge.", "A density-of-states mass is that of one band with both spins which would hold as many carriers.", "Spin–orbit coupling on its heavy atoms can change the masses markedly.", "The moments are held in their order, which a real crystal may have lost at 300 K. Another order, even of nearly the same energy, can halve or double a heavy mass.", "r²SCAN puts europium's filled 4f states too high, so the holes here may be theirs where a real crystal's aren't.", "Coordinates of k are in the reciprocal axes of the conventional cell.", "The remaining notes are on the crystal's structure and ground state.", "r²SCAN can make the volume of a compound of divalent Eu 5% too small.", "r²SCAN puts europium's filled 4f states too high, so the real gap may be much wider than r²SCAN's.", "r²SCAN can choose the wrong magnetic order, or give one to a crystal that really has none."], "caution": "Some of these results are doubtful; see the notes after them.", "values": {"electron_mass_mₑ": 0.9, "electron_masses_by_direction_mₑ": {"along a": 0.63, "along b": 1.0, "along c": 1.2}, "electron_density_of_states_mass_mₑ": 0.89, "effective_density_of_conduction_states_at_300_K_per_cm3": 2.1e+19, "conduction_bottom_at": "near k = (0.32, 0, 0)", "distance_to_the_next_conduction_band_of_its_spin_eV": 1.06, "distance_to_the_conduction_bottom_of_the_other_spin_eV": 0.34, "hole_mass_mₑ": 5.3, "hole_masses_by_direction_mₑ": {"along a": 2.9, "along c": 5.4, "along b": 24}, "hole_density_of_states_mass_mₑ": 4.0, "effective_density_of_valence_states_at_300_K_per_cm3": 2e+20, "valence_top_at": "near k = (0, 0.67, 0)", "distance_to_the_next_valence_band_of_its_spin_eV": 0.09, "distance_to_the_valence_top_of_the_other_spin_eV": 2.38}, "structure": {"cell": {"a": 3.863, "b": 13.105, "c": 5.542}, "sites": [["Eu", "4a", 0, 0.1516, 0], ["Mg", "4a", 0, 0.4163, 0.0505], ["H", "4a", 0, 0.068, 0.5965], ["H", "4a", 0, 0.2971, 0.2522], ["H", "4a", 0, 0.3322, 0.7725], ["H", "4a", 0, 0.4555, 0.4028]], "relaxed_in": "r²SCAN", "starting_structure": "a calculated one from the Materials Project"}, "ground_state": {"method": "r²SCAN", "program": "dft", "energy_above_hull_meV_per_atom": 0, "magnetic_order": "ferromagnetic"}, "notes_on_the_results": {"notes": ["HSE06 puts the valence top at zone-boundary point k = (0, 1, 0), so the holes' masses may differ from these.", "The gap of these bands, 0.25 eV, is well under HSE06's, 1.55, so their edges may be other states than the real ones, or have other shapes.", "The remaining notes are on the crystal's structure and ground state.", "Learned potentials relaxed some other structures of this formula and put them higher, and DFT didn't calculate them, so one may still be lower."]}, "run_times": {"this_property": ["r²SCAN single point with band energies, 6 runs (12 atoms, 320 k-points, spin-polarised): from 8 s (bands at 1 k-point) to 20 s (bands at 290 k-points) on 16 vCPUs (AMD EPYC), summing to 1.7 min.", "BoltzTraP2, band interpolation and Boltzmann transport (12 atoms, 16 bands, 592 irreducible k-points): 13 s on 4 vCPUs (Intel Xeon).", "Together these used 28 vCPU-minutes."]}}